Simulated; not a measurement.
{"formula": "CrBON", "space_group": "Pmc2_1", "property": "phonon spectrum", "method": {"name": "harmonic phonons by finite displacements in r²SCAN", "program": "The DFT code for the forces and phonopy 4.13 for the interpolation, with our own scripts for the force constants and sums", "known_error": "In our tests of r²SCAN on magnetic insulators, mostly with a U, the highest optical frequency at Γ, without any longitudinal shift, was typically 1% from the measured one and at worst 35% (17 crystals), and the entropy, which lacks the spins' part, up to 22% too low (4)."}, "notes": ["The force constants are from frozen waves at 12 distinct wavevectors, on a superlattice that is at least 9 Å across.", "The LO–TO splitting is from Born charges and ε∞ found by perturbation theory with PBEsol+U, on the crystal as relaxed in PBEsol+U, with a U of 2.8 eV on Cr, so the longitudinal modes and the highest frequency are less sure than the rest.", "The optical frequencies at Γ are without the shift of the longitudinal modes.", "On a superlattice under 10 Å across the displacements may be off by 5% or more, since it has few of the long waves on which they rest.", "The sums over the modes are given whether or not the crystal survives to each temperature, and leave out anharmonicity, thermal expansion and the spins' part.", "An instability between the calculated wavevectors could be missed, as could a weak one to a uniform strain.", "The Debye temperature is that of a Debye spectrum with the same mean frequency, and can lie far from the usual one, which rests on the sound waves.", "The dispersion's lines are in the reciprocal axes of the conventional cell, and run from Γ up to the wave that doubles the primitive cell. A point with * is interpolated, which is least sure for the lowest branches, and can make a real mode imaginary. At ζ = 0 the longitudinal modes have their shift for that direction. On a superlattice under 10 Å across, a low mode with * can be off by half or more, as one was in our test of HfVGe.", "Wavevectors q are in the reciprocal axes of the conventional cell.", "The remaining notes are on the crystal's structure and ground state.", "r²SCAN can choose the wrong magnetic order, or give one to a crystal that really has none."], "caution": "The crystal's structure or ground state is in some doubt; see the notes after the results.", "values": {"has_imaginary_modes": false, "highest_frequency_cm-1": 1190, "optical_frequencies_at_gamma_cm-1": [153, 196, 218, 242, 313, 357, 372, 410, 423, 527, 530, 573, 612, 645, 728, 822, 825, 844, 925, 1033, 1074], "highest_longitudinal_frequency_at_gamma_cm-1": 1166, "frequencies_at_zone_boundary_cm-1": {"q = (0, 1/2, 0)": [77, 94, 132, 179, 247, 276, 280, 312, 353, 377, 416, 424, 440, 488, 572, 620, 646, 755, 829, 840, 867, 913, 1033, 1190], "q = (1/2, 1/2, 0)": [111, 231, 254, 286, 319, 354, 424, 431, 439, 496, 557, 561, 566, 577, 614, 703, 715, 754, 765, 783, 860, 874, 1006, 1028], "q = (1/2, 0, 0)": [111, 233, 288, 303, 335, 359, 414, 427, 441, 494, 525, 548, 557, 567, 620, 704, 724, 751, 765, 782, 860, 870, 1010, 1028], "q = (0, 0, 1/2)": [130, 130, 147, 147, 202, 202, 332, 332, 349, 349, 411, 411, 532, 532, 616, 616, 642, 642, 772, 772, 972, 972, 1060, 1060], "q = (0, 1/2, 1/2)": [157, 157, 180, 180, 276, 276, 316, 316, 345, 345, 414, 414, 485, 485, 616, 616, 644, 644, 780, 780, 981, 981, 1060, 1060], "q = (1/2, 0, 1/2)": [177, 177, 299, 299, 356, 356, 426, 426, 497, 497, 542, 542, 554, 554, 641, 641, 646, 646, 837, 837, 891, 891, 1020, 1020], "q = (1/2, 1/2, 1/2)": [180, 180, 270, 270, 349, 349, 437, 437, 510, 510, 545, 545, 557, 557, 640, 640, 649, 649, 837, 837, 888, 888, 1020, 1020]}, "dispersion_cm-1": {"(ζ, 0, 0)": {"ζ = 0": [0, 0, 0, 153, 196, 218, 242, 315, 357, 372, 423, 484, 527, 530, 573, 612, 645, 728, 822, 825, 844, 925, 1033, 1074], "ζ = 1/8*": [67, 84, 152, 206, 207, 228, 256, 341, 364, 397, 463, 517, 529, 540, 594, 598, 677, 718, 814, 815, 835, 911, 1032, 1062], "ζ = 1/4": [103, 177, 228, 246, 264, 301, 302, 376, 400, 448, 498, 519, 571, 580, 598, 646, 699, 733, 775, 797, 840, 887, 1031, 1039], "ζ = 3/8*": [111, 230, 257, 289, 317, 348, 369, 400, 459, 475, 520, 535, 546, 598, 610, 708, 717, 729, 770, 776, 860, 869, 1019, 1029], "ζ = 1/2": [111, 233, 288, 303, 335, 359, 414, 427, 441, 494, 525, 548, 557, 567, 620, 704, 724, 751, 765, 782, 860, 870, 1010, 1028]}, "(0, ζ, 0)": {"ζ = 0": [0, 0, 0, 153, 196, 218, 242, 313, 357, 374, 410, 423, 530, 549, 573, 612, 645, 749, 825, 832, 844, 925, 1033, 1166], "ζ = 1/8*": [21, 34, 86, 156, 187, 228, 252, 308, 357, 375, 411, 423, 518, 543, 573, 614, 645, 749, 827, 832, 848, 923, 1033, 1170], "ζ = 1/4*": [45, 65, 157, 165, 175, 244, 277, 296, 356, 375, 413, 424, 489, 525, 572, 616, 645, 751, 829, 835, 856, 919, 1033, 1178], "ζ = 3/8*": [66, 86, 143, 174, 231, 258, 282, 305, 354, 376, 415, 424, 456, 501, 572, 619, 645, 753, 829, 839, 863, 915, 1033, 1187], "ζ = 1/2": [77, 94, 132, 179, 247, 276, 280, 312, 353, 377, 416, 424, 440, 488, 572, 620, 646, 755, 829, 840, 867, 913, 1033, 1190]}, "(0, 0, ζ)": {"ζ = 0": [0, 0, 0, 153, 212, 218, 270, 313, 357, 372, 410, 423, 527, 530, 573, 625, 645, 728, 822, 843, 856, 925, 1074, 1075], "ζ = 1/8*": [30, 41, 77, 152, 212, 218, 271, 314, 356, 373, 410, 421, 527, 531, 577, 622, 643, 725, 805, 821, 882, 940, 1071, 1075], "ζ = 1/4*": [68, 78, 135, 149, 211, 215, 283, 317, 351, 375, 410, 416, 528, 533, 588, 618, 637, 708, 779, 799, 915, 966, 1063, 1073], "ζ = 3/8*": [108, 110, 143, 160, 203, 209, 315, 323, 342, 369, 411, 413, 529, 534, 602, 622, 628, 676, 769, 783, 947, 980, 1057, 1068], "ζ = 1/2": [130, 130, 147, 147, 202, 202, 332, 332, 349, 349, 411, 411, 532, 532, 616, 616, 642, 642, 772, 772, 972, 972, 1060, 1060]}}, "density_of_states": {"bin_width_cm-1": 100, "percent_of_modes": [1, 9, 13, 11, 12, 13, 12, 10, 6, 4, 8, 0]}, "mean_frequency_cm-1": 546, "mean_frequency_by_element_cm-1": {"Cr": 264, "B": 721, "O": 498, "N": 700}, "debye_temperature_of_the_mean_frequency_K": 1047, "widest_gap_cm-1": 19, "branch_groups": [{"branches": 22, "range_cm-1": [0, 986], "kinetic_energy_percent": {"Cr": 27, "O": 27, "N": 23, "B": 22}}, {"branches": 2, "range_cm-1": [1005, 1190], "kinetic_energy_percent": {"B": 55, "N": 43}}], "zero_point_energy_meV_per_atom": 101.5, "vibrational_free_energy_meV_per_atom": {"50 K": 101, "100 K": 101, "200 K": 97, "298 K": 88, "600 K": 32, "1000 K": -92}, "vibrational_entropy_J_per_K_mol_atoms": {"50 K": 0.3, "100 K": 1.6, "200 K": 6.1, "298 K": 11.1, "600 K": 23.9, "1000 K": 35.4}, "isochoric_heat_capacity_J_per_K_mol_atoms": {"50 K": 0.8, "100 K": 3.6, "200 K": 10.0, "298 K": 14.7, "600 K": 21.2, "1000 K": 23.5}, "isochoric_specific_heat_at_298_K_J_per_g_K": 0.635, "mean_on_site_force_constant_N_per_m": {"Cr": 262, "B": 366, "O": 257, "N": 446}, "rms_displacement_along_one_axis_at_298_K_Å": {"Cr": 0.062, "B": 0.061, "O": 0.062, "N": 0.057}, "rms_displacement_along_one_axis_at_0_K_Å": {"Cr": 0.039, "B": 0.051, "O": 0.049, "N": 0.046}, "rms_displacement_by_axis_at_298_K_Å": {"Cr": {"a": 0.055, "b": 0.051, "c": 0.077}, "B": {"a": 0.066, "b": 0.057, "c": 0.061}, "O": {"a": 0.061, "b": 0.057, "c": 0.067}, "N": {"a": 0.058, "b": 0.054, "c": 0.058}}}, "structure": {"cell": {"a": 2.653, "b": 5.465, "c": 4.601}, "sites": [["Cr", "2a", 0, 0.1144, 0], ["B", "2b", 0.5, 0.3907, 0.4247], ["O", "2a", 0, 0.255, 0.5251], ["N", "2b", 0.5, 0.3708, 0.0893]], "relaxed_in": "r²SCAN", "starting_structure": "a calculated one from the Open Quantum Materials Database"}, "ground_state": {"method": "r²SCAN", "program": "dft", "energy_above_hull_meV_per_atom": 549, "magnetic_order": "antiferromagnetic"}, "notes_on_the_results": {"notes": ["The zone's boundary is listed only where a wave doubles the cell. The softest mode there has 33% of its kinetic energy on O, 25% on N, 23% on Cr and 19% on B, and moves the atoms mostly along c.", "The forces are those of its calculated antiferromagnetic order at 0 K.", "The remaining notes are on the crystal's structure and ground state.", "Another structure of this formula, one from OQMD in space group Pmc2_1 too but with its atoms arranged differently, lies 227 meV per atom below the crystal.", "Without a U, the gap in r²SCAN of a compound with moments on an open d shell can be several times too narrow."]}, "run_times": {"this_property": ["r²SCAN single point, 89 runs (spin-polarised): from 11 s (16 atoms, 384 k-points) to 94 s (64 atoms, 96 k-points) on 16 vCPUs (AMD EPYC), summing to 68 min.", "PBEsol+U single point, 6 runs (16 atoms, spin-polarised): from 9 s (80 k-points) to 27 s (320 k-points) on 4 vCPUs (AMD EPYC), summing to 89 s.", "PBEsol+U search for the lowest filling of the orbitals, 2 runs (16 atoms, 24 k-points, spin-polarised, light settings): 9 to 10 s each on 4 vCPUs (AMD EPYC).", "PBEsol+U relaxation (16 atoms, 80 k-points, spin-polarised, 7 steps): 29 s on 4 vCPUs (AMD EPYC).", "PBEsol+U relaxation (16 atoms, 140 k-points, spin-polarised, 2 steps): 9 s on 16 vCPUs (AMD EPYC).", "PBEsol+U single point with band energies, 2 runs (16 atoms, 294 k-points, spin-polarised): 11 s (bands at 30 k-points) and 20 s (bands at 180 k-points) on 16 vCPUs (AMD EPYC).", "PBEsol+U single point with band energies (16 atoms, 294 k-points, bands at 10 k-points, spin-polarised): 20 s on 4 vCPUs (AMD EPYC).", "PBEsol+U DFPT permittivity and Born charges with their ground state (16 atoms, 160 k-points, further k-points of its own for the field's response, spin-polarised): 57 s on 16 vCPUs (AMD EPYC).", "phonopy, phonon spectrum and thermal properties from given force constants (8 atoms): 3 s on 4 vCPUs (AMD EPYC).", "phonopy, phonon density of states from given force constants (8 atoms): 2 s on 4 vCPUs (AMD EPYC).", "phonopy, phonon dispersion from given force constants (8 atoms): 2 s on 4 vCPUs (AMD EPYC).", "Together these used 19 vCPU-hours."]}}